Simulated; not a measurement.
{"material": "AlN/In₀.₂₅Al₀.₇₅N on GaN(0001)", "family": "junctions of wurtzite nitrides and oxides", "design": {"substrate": "GaN", "face": "0001", "first": "AlN", "second": "In0.25Al0.75N"}, "junction": "AlN/In₀.₂₅Al₀.₇₅N on GaN(0001)", "substrate": "GaN", "face": "0001", "method": "VASP 6.6.1, with our DFT code for larger cells. Each layer is strained to the substrate's lattice and relaxed in r²SCAN+rVV10. Its band edges are HSE06's, plus the shift that spin–orbit coupling gives the valence edge in r²SCAN. A superlattice of the two, relaxed in r²SCAN, lines them up. An alloy's conduction edge is the centre of its lowest unfolded valley. For the second layer, our DFT code then relaxed the small cell and several random ones of 256 atoms in r²SCAN+rVV10, under the same strain, and calculated their levels in HSE06. The random cells' mean edges take the place of the small cell's. They are lined up with that cell by the mean potential at their atoms. The two programs' energies are matched at the small cell's highest filled and lowest empty levels, and our DFT code's unfolded weights are scaled to match VASP's in the small cell. The superlattice, the spin–orbit shift and the structures that are shown are the small cell's.", "check_against_measurements": {"summary": "Against ten measured wurtzite junctions, all with GaN or ZnO as one side, changes in the barrier for holes were worse than predicting none. That comes from ScAlN on GaN, which missed a second-hand value (Jin et al., 2020, as quoted by Lonergan et al., 2026) by 0.79 eV. Our DFT code gives the same barrier within 0.01, and the cause is unchecked. Scandium was left out of these rules after that was seen. The other nine missed by 0.07 on average, where their measured barriers average only 0.11 and none is over 0.25, so they miss the bar too. Of four barriers for electrons, two came out at about half the measured value, and one at over twice it. Larger barriers are unchecked, and the gaps weren't scored.", "properties": {"barrier for electrons": {"bar": "missed, with only four measured junctions against the six needed, which were 0.18 eV off on barriers that average 0.33", "least_change_taken_as_resolved": "0.35 eV"}, "barrier for holes": {"bar": "missed, with an error in a change of 0.25 eV, or 0.09 without one junction with scandium, where predicting no change has 0.17 and the bar is half of that", "least_change_taken_as_resolved": "0.35 eV"}}, "failed": {"barrier for holes, counting one junction with scandium, which was then left out of the family": "an error in a change of 0.25 eV, against a bar of 0.09 and 0.17 for predicting no change"}}, "limits": "The atoms are at rest and the interfaces abrupt. Each layer is taken as coherent and uniform, whether or not it could be grown so. This method's gaps are mostly too small, by up to about 0.3 eV in cubic III–V compounds, 0.5 in cubic II–VI ones and 0.9 in ZnO, so it can close a narrow gap that is really open. On this polar face the layers' polarisation gives them fields. The barriers are the steps at the interfaces, without those. In the second layer, the small cell lines indium up in a chain, which tends to lift and split its top valence levels. That is why the edges are from larger cells. The splitting and the structures that are shown, the superlattice's too, have the chain, and aren't the random alloy's. The random cells' standard errors are only from the scatter between them, and their edges aren't known to have converged with their size. In the second layer, the highest level of some random cells is a tail state with little of Γ's weight, and their band itself lies lower. The line-up is the mean over two cuts of the alloy's cell, of which the first is shown. The check against measurements was made without the larger cells, so it doesn't test that step.", "definition": "A barrier is the step in energy that a carrier meets in passing from the first layer into the second, as the mean of the superlattice's two interfaces. For electrons it is the second layer's conduction edge less the first's, and for holes the first layer's valence edge less the second's.", "barriers_eV": {"HSE06": {"electrons": -1.336, "holes": -0.187}, "HSE06 with spin–orbit coupling": {"electrons": -1.336, "holes": -0.185}}, "alignment_as_calculated": "of type I, with both carriers in the second layer, though its smaller barrier is near enough to zero for the method's error to change the type", "fields_along_0001_in_the_superlattices_layers_MV_per_cm": [6.3, -5.0], "first_layer": {"material": "AlN", "cell": "four atoms", "unstrained_a_by_Vegards_law_A": 3.102, "mean_strain_in_plane_percent": 2.58, "strain_along_growth_axis_percent": -1.56, "mean_tensile_stress_in_plane_GPa": 11.5, "mean_bond_lengths_A": {"Al–N": 1.913}, "band_gap_eV": {"HSE06": 5.08, "HSE06 with spin–orbit coupling": 5.08}, "HSE06_valleys_above_conduction_edge_eV": {"Γ": [0.0], "U": [1.04, 1.04, 1.04], "K": [1.26], "M": [1.55, 1.55, 1.55]}, "r2SCAN_splitting_of_top_two_valence_bands_eV": 0.531, "structure_before_relaxing": {"cell_A": [[3.182, 0.0, 0.0], [-1.591, 2.756, 0.0], [0.0, 0.0, 4.895]], "symbols": ["Al", "N", "Al", "N"], "positions_A": [[0.0, 1.837, 1.224], [0.0, 1.837, 3.059], [1.591, 0.919, 3.671], [1.591, 0.919, 0.612]]}, "structure_after_relaxing": {"cell_A": [[3.182, 0.0, 0.0], [-1.591, 2.756, 0.0], [0.0, 0.0, 4.892]], "symbols": ["Al", "N", "Al", "N"], "positions_A": [[0.0, 1.837, 1.189], [-0.0, 1.837, 3.092], [1.591, 0.919, 3.635], [1.591, 0.919, 0.646]]}}, "second_layer": {"material": "In0.25Al0.75N", "cell": "one special quasirandom structure of 32 atoms, and 12 random cells of 256 for its edges", "unstrained_a_by_Vegards_law_A": 3.212, "mean_strain_in_plane_percent": -0.93, "strain_along_growth_axis_percent": 0.93, "mean_tensile_stress_in_plane_GPa": -3.3, "mean_bond_lengths_A": {"Al–N": 1.905, "In–N": 2.1}, "band_gap_eV": {"HSE06": 3.557, "HSE06 with spin–orbit coupling": 3.56}, "standard_errors_of_the_random_cells_mean_eV": {"valence_edge": 0.025, "conduction_edge": 0.009, "gap": 0.03}, "small_cells_HSE06_valleys_above_its_own_conduction_edge_eV": {"Γ": [0.0], "U": [1.8, 1.79, 1.79], "K": [2.21], "M": [2.65, 2.62, 2.6]}, "small_cells_r2SCAN_splitting_of_top_two_valence_bands_by_strain_and_its_low_symmetry_eV": 0.212, "small_cells_own_highest_level_above_the_valence_edge_eV": 0.071, "structure_before_relaxing": {"cell_A": [[6.364, 0.0, 0.0], [-3.182, 5.511, 0.0], [0.0, 0.0, 10.37]], "symbols": ["In", "N", "Al", "N", "Al", "N", "Al", "N", "Al", "N", "In", "N", "Al", "N", "Al", "N", "Al", "N", "Al", "N", "In", "N", "Al", "N", "Al", "N", "Al", "N", "In", "N", "Al", "N"], "positions_A": [[0.0, 1.837, 1.296], [0.0, 1.837, 3.241], [1.591, 0.919, 3.889], [1.591, 0.919, 0.648], [0.0, 1.837, 6.481], [0.0, 1.837, 8.426], [1.591, 0.919, 9.074], [1.591, 0.919, 5.833], [-1.591, 4.593, 1.296], [-1.591, 4.593, 3.241], [0.0, 3.674, 3.889], [0.0, 3.674, 0.648], [-1.591, 4.593, 6.481], [-1.591, 4.593, 8.426], [0.0, 3.674, 9.074], [0.0, 3.674, 5.833], [3.182, 1.837, 1.296], [3.182, 1.837, 3.241], [4.773, 0.919, 3.889], [4.773, 0.919, 0.648], [3.182, 1.837, 6.481], [3.182, 1.837, 8.426], [4.773, 0.919, 9.074], [4.773, 0.919, 5.833], [1.591, 4.593, 1.296], [1.591, 4.593, 3.241], [3.182, 3.674, 3.889], [3.182, 3.674, 0.648], [1.591, 4.593, 6.481], [1.591, 4.593, 8.426], [3.182, 3.674, 9.074], [3.182, 3.674, 5.833]]}, "structure_after_relaxing": {"cell_A": [[6.364, 0.0, 0.0], [-3.182, 5.511, 0.0], [0.0, 0.0, 10.408]], "symbols": ["In", "N", "Al", "N", "Al", "N", "Al", "N", "Al", "N", "In", "N", "Al", "N", "Al", "N", "Al", "N", "Al", "N", "In", "N", "Al", "N", "Al", "N", "Al", "N", "In", "N", "Al", "N"], "positions_A": [[0.014, 1.835, 1.274], [0.015, 1.711, 3.361], [1.579, 0.891, 3.894], [1.717, 0.845, 0.571], [-0.004, 1.798, 6.531], [-0.014, 1.81, 8.501], [1.592, 0.897, 9.108], [1.482, 0.834, 5.826], [-1.594, 4.614, 1.245], [-1.696, 4.683, 3.125], [-0.018, 3.708, 3.943], [-0.018, 3.819, 0.591], [-1.616, 4.593, 6.532], [-1.632, 4.587, 8.469], [-0.03, 3.68, 9.098], [-0.114, 3.601, 6.071], [3.171, 1.817, 1.283], [3.17, 1.826, 3.239], [4.784, 0.911, 3.844], [4.645, 0.863, 0.628], [3.193, 1.857, 6.5], [3.18, 1.849, 8.637], [4.755, 0.915, 9.172], [4.905, 0.982, 5.718], [1.582, 4.607, 1.238], [1.694, 4.664, 3.147], [3.198, 3.702, 3.767], [3.186, 3.665, 0.696], [1.656, 4.598, 6.568], [1.603, 4.586, 8.69], [3.189, 3.671, 9.203], [3.339, 3.761, 5.649]]}}, "superlattice_before_relaxing": {"cell_A": [[6.364, 0.0, 0.0], [-3.182, 5.511, 0.0], [0.0, 0.0, 30.289]], "symbols": ["Al", "N", "Al", "N", "Al", "N", "Al", "N", "Al", "N", "Al", "N", "Al", "N", "Al", "N", "Al", "N", "Al", "N", "Al", "N", "Al", "N", "Al", "N", "Al", "N", "Al", "N", "Al", "N", "Al", "N", "Al", "N", "Al", "N", "Al", "N", "Al", "N", "Al", "N", "Al", "N", "Al", "N", "In", "N", "Al", "N", "Al", "N", "Al", "N", "Al", "N", "In", "N", "Al", "N", "Al", "N", "Al", "N", "Al", "N", "In", "N", "Al", "N", "Al", "N", "Al", "N", "In", "N", "Al", "N", "In", "N", "Al", "N", "Al", "N", "In", "N", "Al", "N", "Al", "N", "Al", "N", "Al", "N"], "positions_A": [[0.0, 1.837, 1.189], [0.0, 1.837, 3.092], [1.591, 0.919, 3.635], [1.591, 0.919, 0.646], [0.0, 1.837, 6.081], [0.0, 1.837, 7.984], [1.591, 0.919, 8.528], [1.591, 0.919, 5.538], [0.0, 1.837, 10.974], [0.0, 1.837, 12.877], [1.591, 0.919, 13.42], [1.591, 0.919, 10.431], [-1.591, 4.593, 1.189], [-1.591, 4.593, 3.092], [0.0, 3.674, 3.635], [0.0, 3.674, 0.646], [-1.591, 4.593, 6.081], [-1.591, 4.593, 7.984], [0.0, 3.674, 8.528], [0.0, 3.674, 5.538], [-1.591, 4.593, 10.974], [-1.591, 4.593, 12.877], [0.0, 3.674, 13.42], [0.0, 3.674, 10.431], [3.182, 1.837, 1.189], [3.182, 1.837, 3.092], [4.773, 0.919, 3.635], [4.773, 0.919, 0.646], [3.182, 1.837, 6.081], [3.182, 1.837, 7.984], [4.773, 0.919, 8.528], [4.773, 0.919, 5.538], [3.182, 1.837, 10.974], [3.182, 1.837, 12.877], [4.773, 0.919, 13.42], [4.773, 0.919, 10.431], [1.591, 4.593, 1.189], [1.591, 4.593, 3.092], [3.182, 3.674, 3.635], [3.182, 3.674, 0.646], [1.591, 4.593, 6.081], [1.591, 4.593, 7.984], [3.182, 3.674, 8.528], [3.182, 3.674, 5.538], [1.591, 4.593, 10.974], [1.591, 4.593, 12.877], [3.182, 3.674, 13.42], [3.182, 3.674, 10.431], [0.014, 1.835, 15.951], [0.015, 1.711, 18.038], [1.579, 0.891, 18.571], [1.717, 0.845, 15.249], [-0.004, 1.798, 21.208], [-0.014, 1.81, 23.178], [1.592, 0.897, 23.785], [1.482, 0.834, 20.504], [-1.594, 4.614, 15.923], [-1.696, 4.683, 17.803], [-0.018, 3.708, 18.621], [-0.018, 3.819, 15.268], [-1.616, 4.593, 21.21], [-1.632, 4.587, 23.146], [-0.03, 3.68, 23.775], [-0.114, 3.601, 20.748], [3.171, 1.817, 15.96], [3.17, 1.826, 17.917], [4.784, 0.911, 18.521], [4.645, 0.863, 15.306], [3.193, 1.857, 21.177], [3.18, 1.849, 23.314], [4.755, 0.915, 23.85], [4.905, 0.982, 20.395], [1.582, 4.607, 15.915], [1.694, 4.664, 17.825], [3.198, 3.702, 18.444], [3.186, 3.665, 15.374], [1.656, 4.598, 21.245], [1.603, 4.586, 23.367], [3.189, 3.671, 23.881], [3.339, 3.761, 20.327], [0.014, 1.835, 26.359], [0.015, 1.711, 28.446], [1.579, 0.891, 28.979], [1.717, 0.845, 25.657], [-1.594, 4.614, 26.331], [-1.696, 4.683, 28.211], [-0.018, 3.708, 29.029], [-0.018, 3.819, 25.676], [3.171, 1.817, 26.368], [3.17, 1.826, 28.325], [4.784, 0.911, 28.929], [4.645, 0.863, 25.714], [1.582, 4.607, 26.323], [1.694, 4.664, 28.233], [3.198, 3.702, 28.852], [3.186, 3.665, 25.782]]}, "superlattice_after_relaxing": {"cell_A": [[6.364, 0.0, 0.0], [-3.182, 5.511, 0.0], [0.0, 0.0, 30.289]], "symbols": ["Al", "N", "Al", "N", "Al", "N", "Al", "N", "Al", "N", "Al", "N", "Al", "N", "Al", "N", "Al", "N", "Al", "N", "Al", "N", "Al", "N", "Al", "N", "Al", "N", "Al", "N", "Al", "N", "Al", "N", "Al", "N", "Al", "N", "Al", "N", "Al", "N", "Al", "N", "Al", "N", "Al", "N", "In", "N", "Al", "N", "Al", "N", "Al", "N", "Al", "N", "In", "N", "Al", "N", "Al", "N", "Al", "N", "Al", "N", "In", "N", "Al", "N", "Al", "N", "Al", "N", "In", "N", "Al", "N", "In", "N", "Al", "N", "Al", "N", "In", "N", "Al", "N", "Al", "N", "Al", "N", "Al", "N"], "positions_A": [[-0.009, 1.797, 1.163], [-0.006, 1.807, 3.062], [1.586, 0.911, 3.629], [1.597, 0.891, 0.574], [-0.002, 1.835, 6.075], [0.001, 1.837, 7.97], [1.589, 0.918, 8.536], [1.592, 0.916, 5.521], [0.003, 1.843, 11.004], [0.005, 1.849, 12.914], [1.625, 0.92, 13.421], [1.59, 0.924, 10.432], [-1.619, 4.585, 1.195], [-1.615, 4.588, 3.082], [-0.005, 3.66, 3.596], [-0.009, 3.666, 0.788], [-1.588, 4.587, 6.075], [-1.587, 4.593, 7.97], [0.001, 3.673, 8.535], [-0.002, 3.667, 5.503], [-1.592, 4.593, 10.98], [-1.594, 4.595, 12.871], [0.008, 3.712, 13.44], [0.004, 3.676, 10.43], [3.174, 1.828, 1.141], [3.177, 1.832, 3.048], [4.768, 0.911, 3.631], [4.749, 0.89, 0.568], [3.18, 1.83, 6.089], [3.182, 1.834, 7.98], [4.777, 0.918, 8.535], [4.767, 0.916, 5.522], [3.187, 1.849, 10.971], [3.191, 1.858, 12.856], [4.753, 0.919, 13.431], [4.781, 0.923, 10.429], [1.602, 4.586, 1.195], [1.604, 4.588, 3.082], [3.177, 3.662, 3.646], [3.173, 3.667, 0.532], [1.584, 4.587, 6.075], [1.588, 4.593, 7.97], [3.183, 3.676, 8.523], [3.179, 3.664, 5.533], [1.6, 4.595, 10.98], [1.607, 4.597, 12.871], [3.188, 3.677, 13.457], [3.185, 3.681, 10.411], [0.017, 1.84, 15.944], [0.023, 1.72, 18.048], [1.587, 0.901, 18.571], [1.74, 0.865, 15.292], [0.002, 1.805, 21.209], [-0.015, 1.811, 23.193], [1.588, 0.897, 23.79], [1.484, 0.838, 20.517], [-1.584, 4.627, 15.927], [-1.692, 4.692, 17.819], [-0.01, 3.717, 18.612], [0.012, 3.839, 15.33], [-1.611, 4.598, 21.214], [-1.632, 4.588, 23.161], [-0.033, 3.678, 23.778], [-0.112, 3.605, 20.757], [3.187, 1.832, 15.976], [3.184, 1.838, 17.942], [4.796, 0.925, 18.534], [4.646, 0.864, 15.311], [3.194, 1.859, 21.178], [3.176, 1.847, 23.326], [4.752, 0.916, 23.843], [4.91, 0.989, 20.414], [1.604, 4.622, 15.946], [1.712, 4.678, 17.857], [3.21, 3.711, 18.46], [3.19, 3.676, 15.38], [1.654, 4.602, 21.244], [1.599, 4.585, 23.379], [3.187, 3.67, 23.873], [3.343, 3.765, 20.35], [-0.001, 1.823, 26.366], [-0.01, 1.694, 28.48], [1.59, 0.899, 28.952], [1.707, 0.841, 25.674], [-1.611, 4.607, 26.332], [-1.728, 4.674, 28.23], [-0.009, 3.719, 28.955], [-0.028, 3.811, 25.697], [3.168, 1.819, 26.351], [3.167, 1.829, 28.311], [4.751, 0.896, 28.94], [4.637, 0.861, 25.712], [1.583, 4.605, 26.303], [1.704, 4.669, 28.214], [3.169, 3.685, 28.876], [3.181, 3.662, 25.777]]}, "run_times": ["r²SCAN+rVV10 relaxation of the 32-atom cell in our DFT code (32 atoms): 13 s on 16 vCPUs (AMD EPYC).", "HSE06 levels of the 32-atom cell in our DFT code (32 atoms): 23 s on 16 vCPUs (AMD EPYC).", "r²SCAN+rVV10 relaxation of a random cell of 256 atoms in our DFT code, 12 runs (256 atoms): 140 to 280 s each on 32 vCPUs (AMD EPYC, Intel Xeon).", "HSE06 levels of a random cell of 256 atoms in our DFT code, 12 runs (256 atoms): 11 to 18 s each on one H200."]}